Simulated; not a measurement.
{"formula": "LaSc3", "space_group": "Imm2", "property": "relaxed structure and formation energy", "method": {"name": "r²SCAN", "program": "dft", "known_error": "On alloys and other crystals with few anions or none in our tests, it missed measured formation enthalpies by 0.05 eV per atom and volumes by 1.5% on average. Its competing phases and elements may have used any of our builds. Put on one zero, their energies agreed within 0.13 meV per atom in nine of ten, but about one magnetic run in fifty ended in another state."}, "notes": ["A learned potential took the relaxation's first steps, and DFT finished it. No distortion of lower symmetry was looked for, except any that an order of spins or orbitals brings, so the crystal may be unstable against one.", "The hull is built from a list of measured and predicted phases of these elements, in the same method. Most of those were relaxed by a learned potential and then loosely by DFT, which in a few left the potential's cell as it was.", "In our tests the cohesive energies of 22 transition metals missed by 0.4 eV per atom on average, and a compound carries its elements' errors in proportion.", "The states at the Fermi level are averaged over about 0.1 eV.", "A label such as Sc1 counts that element's sites, in the structure's order.", "The formation energy is relative to double hcp La and hcp Sc (ferromagnetic in r²SCAN, unlike the real metal; the moments lower that metal by about 40 meV per Sc atom).", "Our list of phases has no other structure of this formula, so none was compared."], "caution": "Some of these results are doubtful; see the notes after them.", "structure": {"cell": {"a": 3.51, "b": 10.771, "c": 5.854}, "sites": [["La", "2a", 0, 0, 0], ["Sc", "2b", 0, 0.5, 0.017], ["Sc", "4d", 0, 0.2398, 0.3655]], "relaxed_in": "r²SCAN", "before_relaxation": {"source": "a calculated one from the Alexandria database", "space_group": "Imm2", "cell": {"a": 3.495, "b": 10.746, "c": 5.819}, "sites": [["La", "2a", 0, 0, 0], ["Sc", "2b", 0, 0.5, 0.0123], ["Sc", "4d", 0, 0.2418, 0.3622]]}}, "values": {"formation_energy_eV_per_atom": 0.098, "energy_above_hull_meV_per_atom": 98, "cohesive_energy_eV_per_atom": 3.91, "band_gap_eV": 0.0, "states_at_fermi_level_per_eV_per_atom": 1.45, "unenhanced_sommerfeld_coefficient_mJ_per_K2_per_mol_of_atoms": 3.42, "density_g_per_cm3": 4.11, "volume_Å3_per_atom": 27.67, "magnetic_order": "ferromagnetic", "kind_of_order_is_decided_in_this_method": false, "net_moment_μB_per_formula_unit": 0.63, "dimensions_of_bonding": 3, "is_polar": true, "nearest_neighbours_Å": {"Sc–Sc": 3.25, "La–Sc": 3.33}, "neighbours": {"La": "10 Sc at 3.33 to 3.50 Å and 2 La at 3.51 Å [anticuboctahedron]", "Sc1": "8 Sc (4 at 3.25, 2 at 3.47 and 2 at 3.51 Å) and 4 La (2 at 3.33 and 2 at 3.50 Å) [anticuboctahedron]", "Sc2": "9 Sc at 3.25 to 3.51 Å and 3 La (1 at 3.35 and 2 at 3.40 Å) [anticuboctahedron]"}, "lowest_mixture_of_other_formulas": [{"formula": "Sc", "share_of_atoms": 0.75}, {"formula": "La", "share_of_atoms": 0.25}], "energy_above_that_mixture_meV_per_atom": 98}, "notes_on_the_results": {"notes": ["The magnetic order is undecided, since the lowest states are too close to rank with confidence. DFT often gives a metal weak moments that the real one lacks, so this one's may not be real."]}, "run_times": {"relaxation_and_ground_state": ["The learned potential PET-MAD, first guess at the structure, which DFT may not use (4 atoms): 18 s on 4 vCPUs (Intel Xeon).", "r²SCAN single point, 9 runs: from 11 s (4 atoms, 300 k-points, light settings) to 55 s (4 atoms, 300 k-points, spin-polarised, light settings) on 4 vCPUs (Intel Xeon), summing to 5.0 min.", "r²SCAN relaxation, 3 runs (4 atoms): from 32 s (432 k-points, spin-polarised, 6 steps) to 88 s (1,920 k-points, spin-polarised, 4 steps) on 16 vCPUs (Intel Xeon), summing to 2.5 min.", "r²SCAN single point with band energies (4 atoms, 1,920 k-points, bands at 327 k-points, spin-polarised): 73 s on 16 vCPUs (Intel Xeon).", "Together these used 81 vCPU-minutes."]}}